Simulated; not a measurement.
{"formula": "PbCdGeO5", "space_group": "C2/c", "property": "refractive index and optical absorption", "method": {"name": "r²SCAN by independent particles, moved to HSE06's gap, without excitons, local fields, phonons or spin–orbit coupling", "program": "dft", "known_error": "In our tests on 54 crystals with direct gaps over 1.2 eV, it missed the refractive index measured below the gap by 3% on average, while Abbe numbers were about a quarter too high, and absorption near the edge was often only half the measured."}, "notes": ["If p, d or f levels of Pb form a band edge, spin–orbit coupling mixes them, which can brighten a weak or forbidden transition, though not one that parity forbids, and can shrink the spread between polarisations.", "The onsets share the error of HSE06's gap. In our tests on 31 oxides and halides of Zn, Cd, Ga, In, Ge, Sn or Sb, HSE06's gap was nearly always narrower than the measured one, by 0.55 eV on average.", "The remaining notes are on the crystal's structure and ground state.", "The gap of an oxide of Zn, Cd, In or tetravalent Sn in r²SCAN is often half the real one."], "values": {"refractive_index_at_long_wavelengths": 2.04, "electronic_permittivity": 4.17, "refractive_index_at_589_nm": 2.13, "refractive_index_at_589_nm_by_polarisation": {"at 16° from a": 2.12, "along b": 2.14, "at 39° from c": 2.15}, "birefringence_at_long_wavelengths": 0.033, "birefringence_at_589_nm": 0.029, "abbe_number": null, "onset_of_direct_absorption_at_1_per_μm_eV": 2.66, "onset_above_band_gap_eV": 0.4, "onset_of_direct_absorption_at_10_per_μm_eV": 3.6, "direct_absorption_at_589_nm_per_μm": 0, "efficiency_of_an_ideal_solar_cell_0.5_μm_thick_by_direct_absorption_percent": 7.8}, "structure": {"cell": {"a": 6.891, "b": 9.118, "c": 7.487, "beta": 113.32}, "sites": [["Pb", "4a", 0, 0, 0], ["Cd", "4e", 0, 0.34, 0.25], ["Ge", "4e", 0, 0.6783, 0.25], ["O", "4e", 0, 0.1012, 0.25], ["O", "8f", 0.1282, 0.211, 0.6381], ["O", "8f", 0.166, 0.4466, 0.9229]], "relaxed_in": "r²SCAN", "starting_structure": "a calculated one from the Alexandria database"}, "ground_state": {"method": "r²SCAN", "program": "dft", "energy_above_hull_meV_per_atom": 27, "magnetic_order": "none"}, "notes_on_the_results": {"notes": ["Every transition is moved up by 0.99 eV, which makes the least direct gap 2.32 eV, as in HSE06. The band gap in HSE06 is 2.26 eV, and without phonons nothing is absorbed between the two.", "The transition across r²SCAN's least direct gap, at Γ, is forbidden or nearly so: its Kane energy 2|p|²/m is under 0.01 eV. The first transition at that point whose mean Kane energy is 1 eV or more lies 0.26 eV higher.", "Direct absorption that is under 1 per μm, but can still matter in a thick piece, begins at the least direct gap of 2.32 eV.", "Some polarisation reaches 1 per μm at 2.59 eV, and at 3.14 eV all of them do, a spread of 0.55 eV. The first polarisation lies at 39° from a and the last along b, 90° apart.", "Up to 9 eV, the mean ε₂, smoothed by 0.1 eV, has peaks of 2.7 at 6.0 eV, 3.0 at 7.0 eV and 3.4 at 8.2 eV.", "The mean index rises by 0.1107 from 656 to 486 nm, for an Abbe number of 10.3, which doesn't count, since the crystal absorbs at or near those wavelengths.", "Sunlight (AM1.5G) offers 9.5 mA/cm² above the band gap of 2.26 eV, of which a film 500 nm thick on a mirror, with no reflection at its front, absorbs 4.4 by direct transitions. With only the radiative loss of a perfect absorber with that gap, a film's efficiency would be 7.8%."]}, "run_times": {"this_property": ["HSE06 single point with band energies (16 atoms, 84 k-points, bands at 4 k-points): 52 s on 16 vCPUs (Intel Xeon).", "r²SCAN single point with independent-particle optics (16 atoms, 84 k-points, 126 bands, k·p interpolation between the k-points): 2.6 min on 4 vCPUs (Intel Xeon).", "r²SCAN single point with independent-particle optics (16 atoms, 84 k-points, 1 k-point for the optics, 21 empty bands): 42 s on 4 vCPUs (Intel Xeon).", "Together these used 27 vCPU-minutes."]}}